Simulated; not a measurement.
{"material": "amorphous La₀.₉Sc₀.₁O₁.₀₉N₀.₂₇ on 4H-SiC", "family": "amorphous insulators on GaN and silicon carbide", "design": {"channel": "4H-SiC", "host": "La", "guest": "Sc", "share": 0.1, "nitrogen": 0.2}, "what": "one cell of amorphous La₀.₉Sc₀.₁O₁.₀₉N₀.₂₇", "formula": "La35Sc4N11O42", "method": "Quenched from the melt with the learned potential PET-MAD, which also gave the vibrations, and relaxed with its cell in r²SCAN (our DFT code). The gap with vibrations is from one snapshot, so its difference from the gap at rest is noisy. A gap is at Γ. It passes over one filled level for every 20 anions, and up to as many empty ones that are spread over fewer than ten atoms. The optical permittivity is from r²SCAN in VASP.", "check_against_measurements": {"summary": "Barriers for holes were compared with 18 photoemission values from three groups, mostly of simple oxides on GaN. A change of insulator within one group's values was 0.63 eV off, against 1.03 eV for predicting no change, but among the metal oxides alone it was hardly better than predicting no change. Barriers for electrons failed the same check (1.6 eV off, no better than no change), and oxynitrides, the interface's own dipole and the other properties are unchecked.", "properties": {"barrier for holes": {"bar": "missed, with an error in a change of 0.63 eV, where 0.5 was allowed and predicting no change gives 1.03", "least_change_taken_as_resolved": "0.65 eV"}}, "failed": {"barrier for electrons": "an error in a change of 1.63 eV, against a bar of 0.50 and 1.60 for predicting no change"}}, "known_limit": "Against 12 measured cases on GaN and SiC, ten of this method's conduction edges were within about 0.8 eV, as often high as low. MgO's was about 3 eV too low, and that of an oxide of Al and Ti 1.5 eV too high. So a change in the barrier for electrons between insulators was no better than predicting none.", "caveats": ["By our own rule, a cell is partly crystallised if its cations' strongest Bragg peak is over half a perfect crystal's. Glassy ones have 0.15 to 0.4 of it, and some lie between.", "The hybrid's gaps of these glasses can miss those of real films by about 2 eV either way. Silica's is 9.9 eV against a measured 8.9 (Afanas'ev and Stesmans, 2000), and MgO's barriers on GaN are 2.3 eV for holes and 0.1 for electrons, against a measured 1.2 and 2.8 (Supardan and colleagues, 2019)."], "quench_ps": 14.1, "partly_crystallised": false, "density_g_cm3": 5.67, "optical_permittivity_zz": 4.653, "gap_ev": {"r2scan": 2.213, "hse06": 2.915, "dielectric_dependent_pbe0": 3.396, "dielectric_dependent_pbe0_with_vibrations": 3.221}, "cations": {"La": {"anions_around": 5.771, "median_bond_angstrom": 2.46}, "Sc": {"anions_around": 4.5, "median_bond_angstrom": 2.061}}, "largest_force_left_ev_angstrom": 0.053, "structure_from_learned_potential": {"lattice_angstrom": [[11.875, 0.0, 0.0], [0.0, 11.875, 0.0], [0.0, 0.0, 11.875]], "sites_fractional": [["La", 0.7855, 0.6609, 0.0893], ["La", 0.0477, 0.5268, 0.1139], ["N", 0.6876, 0.534, 0.7298], ["O", 0.2833, 0.3412, 0.6332], ["La", 0.0769, 0.266, 0.608], ["O", 0.3648, 0.6701, 0.2376], ["La", 0.2865, 0.5003, 0.3057], ["O", 0.5208, 0.838, 0.3428], ["La", 0.3923, 0.5185, 0.6008], ["La", 0.8537, 0.6492, 0.7394], ["O", 0.3814, 0.3946, 0.1557], ["N", 0.3869, 0.5768, 0.7932], ["La", 0.3051, 0.0246, 0.2305], ["La", 0.834, 0.3237, 0.1035], ["O", 0.4031, 0.8324, 0.8349], ["N", 0.1729, 0.1665, 0.4534], ["O", 0.5155, 0.2954, 0.8739], ["La", 0.7839, 0.1815, 0.4057], ["O", 0.9386, 0.3049, 0.4614], ["N", 0.0033, 0.2643, 0.005], ["La", 0.8985, 0.1776, 0.8229], ["N", 0.9547, 0.9934, 0.9433], ["O", 0.4181, 0.4003, 0.4279], ["N", 0.5637, 0.0295, 0.9182], ["N", 0.723, 0.8474, 0.1271], ["O", 0.7452, 0.2307, 0.933], ["N", 0.7226, 0.9578, 0.434], ["O", 0.7656, 0.0329, 0.765], ["Sc", 0.0002, 0.1045, 0.0713], ["O", 0.1304, 0.2177, 0.7943], ["La", 0.5446, 0.0225, 0.3947], ["La", 0.2371, 0.2712, 0.0883], ["La", 0.7844, 0.3994, 0.5946], ["La", 0.6109, 0.1491, 0.7493], ["La", 0.2057, 0.7706, 0.1341], ["La", 0.5482, 0.691, 0.7972], ["O", 0.3291, 0.0599, 0.8052], ["N", 0.5811, 0.6146, 0.985], ["O", 0.8906, 0.145, 0.1981], ["La", 0.8422, 0.9752, 0.595], ["O", 0.3481, 0.9734, 0.4619], ["La", 0.0475, 0.2283, 0.3178], ["La", 0.3257, 0.2632, 0.8063], ["O", 0.0364, 0.6686, 0.8263], ["O", 0.6383, 0.1543, 0.2694], ["O", 0.8201, 0.5673, 0.4783], ["O", 0.3785, 0.8883, 0.1017], ["O", 0.824, 0.7599, 0.8992], ["O", 0.1611, 0.8527, 0.9375], ["La", 0.9895, 0.6309, 0.3895], ["La", 0.6691, 0.4379, 0.9018], ["O", 0.2635, 0.5994, 0.4852], ["O", 0.8686, 0.4862, 0.9784], ["O", 0.228, 0.6223, 0.0102], ["O", 0.494, 0.1037, 0.5974], ["O", 0.2426, 0.3844, 0.9343], ["N", 0.935, 0.3664, 0.7245], ["Sc", 0.7556, 0.5087, 0.3339], ["O", 0.2075, 0.8869, 0.6625], ["La", 0.5616, 0.1816, 0.0429], ["O", 0.4753, 0.739, 0.5813], ["O", 0.7962, 0.7882, 0.6219], ["La", 0.1342, 0.0124, 0.8065], ["La", 0.3988, 0.9323, 0.6591], ["La", 0.8438, 0.9351, 0.2682], ["O", 0.1407, 0.1067, 0.1685], ["Sc", 0.9937, 0.8014, 0.9411], ["O", 0.1289, 0.6216, 0.2577], ["O", 0.369, 0.1231, 0.0453], ["O", 0.6962, 0.3628, 0.3945], ["La", 0.3932, 0.5208, 0.9952], ["N", 0.8955, 0.5198, 0.2366], ["La", 0.7476, 0.9381, 0.9459], ["O", 0.0143, 0.0687, 0.6555], ["La", 0.6869, 0.7532, 0.4554], ["O", 0.6586, 0.6313, 0.279], ["O", 0.1454, 0.3794, 0.227], ["O", 0.4091, 0.1715, 0.3047], ["O", 0.7468, 0.2006, 0.6018], ["La", 0.3498, 0.7703, 0.4171], ["La", 0.0448, 0.4183, 0.8697], ["La", 0.2339, 0.7127, 0.8154], ["La", 0.1294, 0.9792, 0.4839], ["O", 0.9918, 0.725, 0.0862], ["La", 0.3572, 0.2152, 0.4916], ["O", 0.1972, 0.8725, 0.314], ["O", 0.882, 0.775, 0.3649], ["O", 0.9543, 0.0427, 0.4116], ["Sc", 0.4048, 0.973, 0.944], ["La", 0.5348, 0.7599, 0.1596], ["O", 0.6436, 0.3633, 0.1079], ["La", 0.5351, 0.3312, 0.2767]]}, "structure_after_r2scan": {"lattice_angstrom": [[12.231, 0.112, -0.144], [0.112, 11.98, 0.226], [-0.144, 0.226, 11.735]], "sites_fractional": [["La", 0.8053, 0.693, 0.1155], ["La", 0.0414, 0.5227, 0.1187], ["N", 0.6781, 0.5428, 0.7372], ["O", 0.2894, 0.3238, 0.6326], ["La", 0.0774, 0.2697, 0.6048], ["O", 0.3649, 0.6696, 0.2361], ["La", 0.2902, 0.5019, 0.3096], ["O", 0.5189, 0.8414, 0.3314], ["La", 0.3962, 0.4857, 0.6116], ["La", 0.8526, 0.6427, 0.7821], ["O", 0.3906, 0.4038, 0.1662], ["N", 0.3754, 0.581, 0.7828], ["La", 0.3126, 0.0103, 0.2244], ["La", 0.8278, 0.3074, 0.0913], ["O", 0.392, 0.832, 0.8281], ["N", 0.1653, 0.1648, 0.4517], ["O", 0.5177, 0.2903, 0.8707], ["La", 0.7865, 0.1895, 0.4507], ["O", 0.9395, 0.2962, 0.4542], ["N", 0.9912, 0.266, 0.9988], ["La", 0.886, 0.1789, 0.8057], ["N", 0.962, 0.0026, 0.9321], ["O", 0.4194, 0.3841, 0.4274], ["N", 0.5555, 0.0242, 0.9048], ["N", 0.713, 0.8666, 0.1264], ["O", 0.7444, 0.1929, 0.9455], ["N", 0.7219, 0.9435, 0.46], ["O", 0.7615, 0.0273, 0.7485], ["Sc", 0.0109, 0.1048, 0.0629], ["O", 0.1337, 0.2191, 0.7972], ["La", 0.5513, 0.0146, 0.4053], ["La", 0.2659, 0.2678, 0.1184], ["La", 0.7845, 0.4277, 0.6107], ["La", 0.6068, 0.1481, 0.7437], ["La", 0.2043, 0.7621, 0.132], ["La", 0.5317, 0.6953, 0.7852], ["O", 0.3191, 0.0544, 0.7962], ["N", 0.558, 0.6189, 0.9803], ["O", 0.9004, 0.135, 0.1844], ["La", 0.856, 0.943, 0.6061], ["O", 0.3462, 0.9795, 0.4504], ["La", 0.0415, 0.2251, 0.3093], ["La", 0.3288, 0.2449, 0.8201], ["O", 0.03, 0.7098, 0.8142], ["O", 0.6567, 0.1477, 0.3035], ["O", 0.8148, 0.5721, 0.4684], ["O", 0.3784, 0.8853, 0.0948], ["O", 0.8296, 0.777, 0.9156], ["O", 0.1625, 0.8577, 0.939], ["La", 0.9794, 0.6415, 0.3828], ["La", 0.6531, 0.4591, 0.9213], ["O", 0.3001, 0.5955, 0.4868], ["O", 0.8462, 0.4997, 0.9778], ["O", 0.2178, 0.6168, 0.0028], ["O", 0.4951, 0.1047, 0.5884], ["O", 0.255, 0.3667, 0.9479], ["N", 0.9484, 0.3803, 0.7192], ["Sc", 0.7582, 0.5056, 0.3289], ["O", 0.1993, 0.8921, 0.6501], ["La", 0.5602, 0.1725, 0.0338], ["O", 0.4962, 0.7805, 0.5789], ["O", 0.8185, 0.7601, 0.6206], ["La", 0.1288, 0.0158, 0.7986], ["La", 0.3912, 0.9383, 0.6526], ["La", 0.8173, 0.9603, 0.2761], ["O", 0.1485, 0.1062, 0.1673], ["Sc", 0.9963, 0.8192, 0.9409], ["O", 0.1286, 0.6144, 0.2616], ["O", 0.3686, 0.124, 0.0241], ["O", 0.699, 0.3657, 0.4038], ["La", 0.3809, 0.5217, 0.9882], ["N", 0.9002, 0.5255, 0.2422], ["La", 0.7475, 0.9551, 0.9459], ["O", 0.9982, 0.0856, 0.6594], ["La", 0.6882, 0.7448, 0.4637], ["O", 0.6621, 0.6317, 0.2752], ["O", 0.1491, 0.3749, 0.2305], ["O", 0.4112, 0.1701, 0.2824], ["O", 0.7466, 0.2379, 0.639], ["La", 0.3625, 0.7695, 0.4157], ["La", 0.0635, 0.3935, 0.8746], ["La", 0.2244, 0.722, 0.8088], ["La", 0.1294, 0.9754, 0.4684], ["O", 0.0004, 0.7292, 0.0872], ["La", 0.3485, 0.205, 0.4786], ["O", 0.2049, 0.8668, 0.3099], ["O", 0.8673, 0.7747, 0.3225], ["O", 0.9482, 0.0293, 0.4179], ["Sc", 0.4012, 0.9689, 0.9363], ["La", 0.5353, 0.7544, 0.1522], ["O", 0.6403, 0.345, 0.1099], ["La", 0.5438, 0.3231, 0.2833]]}, "run_times": ["r²SCAN and HSE06 on the channel's crystal in our DFT code (8 atoms): 8 s on 16 vCPUs (Intel Xeon).", "melt, quench and vibrations of the glass with PET-MAD, 6 runs (92 atoms): 1,493 to 1,580 s each on 4 vCPUs (AMD EPYC).", "r²SCAN relaxation of the glass in our DFT code, 6 runs (92 atoms): 249 to 747 s each on 16 vCPUs (AMD EPYC, Intel Xeon).", "levels of the glass in our DFT code, once with HSE06 and twice with dielectric-dependent PBE0, 6 runs (92 atoms): 270 to 1,005 s each on 16 vCPUs (AMD EPYC, Intel Xeon).", "melt and quench of the insulator on the channel with PET-MAD, 10 runs (271 atoms): 1,049 to 1,823 s each on 16 vCPUs (AMD EPYC).", "r²SCAN relaxation of the stack in our DFT code, 10 runs (367 atoms): 243 to 1,131 s each on 16 vCPUs (AMD EPYC, Intel Xeon)."]}